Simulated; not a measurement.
{"formula": "CuCdAlS3", "space_group": "Cm", "property": "shifts of the vibrations at Γ with pressure", "method": {"name": "harmonic modes at Γ, from force constants by perturbation theory in r²SCAN, in cells with 2% less and more volume, with the shape and atoms relaxed", "program": "The DFT code, with our own scripts for the modes and their slopes", "known_error": "In our tests on 14 insulators without moments, half of 62 measured slopes, all under 10 cm⁻¹ per GPa, were met within 0.4, and nine in ten within 1.1."}, "notes": ["A Grüneisen parameter is −d ln ν/d ln V, and a slope is that times the frequency over the bulk modulus, both at zero pressure and 0 K.", "In our tests, two codes' Grüneisen parameters differed by up to 0.15 for lines above 170 cm⁻¹, and mostly by up to 0.4 for those from 90 to 150, and none under 90 was compared. For a line near 90 cm⁻¹ that pressure softens fast, they were −5.9 and −4.4.", "Polar modes are taken at their transverse frequencies.", "The cell's angles change too, so the axes' changes needn't add up to the volume's.", "The remaining notes are on the crystal's structure and ground state.", "r²SCAN puts Cu's and Ag's filled d levels too high, so such a compound's gap is typically 0.6 to 1.1 eV too narrow, and can close."], "structure": {"cell": {"a": 12.811, "b": 3.834, "c": 5.531, "beta": 115.36}, "sites": [["Cu", "2a", 0, 0, 0], ["Cd", "2a", 0.331, 0, 0.3161], ["Al", "2a", 0.6573, 0, 0.632], ["S", "2a", 0.1497, 0, 0.8632], ["S", "2a", 0.5083, 0, 0.2315], ["S", "2a", 0.8283, 0, 0.6111]], "relaxed_in": "r²SCAN", "starting_structure": "a calculated one, made by putting other elements into a structure from the Materials Project or the Crystallography Open Database and relaxing it with the learned potential PET-OMat"}, "values": {"highest_mode_slope_cm-1_per_GPa": 7.2, "highest_mode_gruneisen_parameter": 1.16, "least_gruneisen_parameter_of_modes_from_50_cm-1": -1.5, "modes": [{"frequency_cm-1": 60, "symmetry": "A″", "allowed_in": "Raman and infrared", "gruneisen_parameter": -1.5, "slope_cm-1_per_GPa": -1.2, "kinetic_energy_and_motion": "Cd 41%, Cu 40%, S 18%"}, {"frequency_cm-1": 88, "symmetry": "A′", "allowed_in": "Raman and infrared", "gruneisen_parameter": 1.4, "slope_cm-1_per_GPa": 1.6, "kinetic_energy_and_motion": "Cu 58%, Cd 33%"}, {"frequency_cm-1": 99, "symmetry": "A′", "allowed_in": "Raman and infrared", "gruneisen_parameter": 1.5, "slope_cm-1_per_GPa": 2.0, "kinetic_energy_and_motion": "Cu 46%, Cd 36%"}, {"frequency_cm-1": 109, "symmetry": "A″", "allowed_in": "Raman and infrared", "gruneisen_parameter": -0.6, "slope_cm-1_per_GPa": -0.8, "kinetic_energy_and_motion": "S 38%, Al 38%, Cu 16%"}, {"frequency_cm-1": 165, "symmetry": "A′", "allowed_in": "Raman and infrared", "gruneisen_parameter": 2.2, "slope_cm-1_per_GPa": 4.9, "kinetic_energy_and_motion": "S 35%, Cu 31%, Cd 19%"}, {"frequency_cm-1": 172, "symmetry": "A′", "allowed_in": "Raman and infrared", "gruneisen_parameter": 2.37, "slope_cm-1_per_GPa": 5.3, "kinetic_energy_and_motion": "S 41%, Cd 22%, Al 19%"}, {"frequency_cm-1": 252, "symmetry": "A″", "allowed_in": "Raman and infrared", "gruneisen_parameter": 1.15, "slope_cm-1_per_GPa": 3.8, "kinetic_energy_and_motion": "S 83%"}, {"frequency_cm-1": 262, "symmetry": "A′", "allowed_in": "Raman and infrared", "gruneisen_parameter": 1.73, "slope_cm-1_per_GPa": 6.0, "kinetic_energy_and_motion": "S 97%"}, {"frequency_cm-1": 273, "symmetry": "A″", "allowed_in": "Raman and infrared", "gruneisen_parameter": 2.1, "slope_cm-1_per_GPa": 7.6, "kinetic_energy_and_motion": "S 79%, Cu 19%; stretches Cu–S"}, {"frequency_cm-1": 282, "symmetry": "A′", "allowed_in": "Raman and infrared", "gruneisen_parameter": 1.2, "slope_cm-1_per_GPa": 4.4, "kinetic_energy_and_motion": "S 84%"}, {"frequency_cm-1": 295, "symmetry": "A′", "allowed_in": "Raman and infrared", "gruneisen_parameter": 1.34, "slope_cm-1_per_GPa": 5.2, "kinetic_energy_and_motion": "S 84%"}, {"frequency_cm-1": 330, "symmetry": "A′", "allowed_in": "Raman and infrared", "gruneisen_parameter": 1.28, "slope_cm-1_per_GPa": 5.5, "kinetic_energy_and_motion": "S 93%"}, {"frequency_cm-1": 360, "symmetry": "A″", "allowed_in": "Raman and infrared", "gruneisen_parameter": 1.97, "slope_cm-1_per_GPa": 9.4, "kinetic_energy_and_motion": "S 50%, Al 50%; stretches Al–S"}, {"frequency_cm-1": 438, "symmetry": "A′", "allowed_in": "Raman and infrared", "gruneisen_parameter": 1.22, "slope_cm-1_per_GPa": 7.0, "kinetic_energy_and_motion": "Al 57%, S 43%; stretches Al–S"}, {"frequency_cm-1": 469, "symmetry": "A′", "allowed_in": "Raman and infrared", "gruneisen_parameter": 1.16, "slope_cm-1_per_GPa": 7.2, "kinetic_energy_and_motion": "Al 60%, S 40%; stretches Al–S"}], "bulk_modulus_GPa": 76, "percent_change_of_axes_for_1_percent_of_volume": {"a": 0.33, "b": 0.35, "c": 0.33}}, "ground_state": {"method": "r²SCAN", "program": "dft", "energy_above_hull_meV_per_atom": 28, "magnetic_order": "none"}, "notes_on_the_results": {"notes": ["A separate calculation of its harmonic spectrum, by frozen waves, found no imaginary mode at its own wavevectors."]}, "run_times": {"this_property": ["r²SCAN relaxation in a fixed cell, 7 runs (6 atoms, 320 k-points): from 8 s (1 step) to 16 s (4 steps) on 16 vCPUs (AMD EPYC), summing to 93 s.", "r²SCAN DFPT Γ-point phonons with their ground state, 4 runs (6 atoms): from 21 s (200 k-points) to 63 s (972 k-points) on 16 vCPUs (AMD EPYC), summing to 3.2 min.", "Together these used 76 vCPU-minutes."]}}